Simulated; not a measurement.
{"formula": "C7H6AgN5", "space_group": "P2_1/c", "property": "band gap under pressure", "method": {"name": "r²SCAN+rVV10, from cells of slightly less and more volume with the shape and atoms relaxed, at 0 K", "program": "dft", "known_error": "In our tests of r²SCAN on nine mostly stiff crystals without moments, the gap's dE/d ln V was on average 1.0 eV from the measured one and its dE/dP 7 meV per GPa, though a soft crystal's error per GPa can be many times that."}, "notes": ["Its molecules, chains or layers are only weakly bound to one another, so the modulus, and any slope per GPa, is rough.", "The remaining notes are on the crystal's structure and ground state.", "The gap in r²SCAN+rVV10 is typically 20 to 30% too narrow, by our tests."], "caution": "Some of these results are doubtful; see the notes after them.", "values": {"gap_slope_with_pressure_meV_per_GPa": null, "gap_slope_with_log_volume_eV": null, "least_direct_gap_slope_with_log_volume_eV": null, "hydrostatic_bulk_modulus_GPa": 19.2}, "structure": {"cell": {"a": 9.587, "b": 6.454, "c": 12.565, "beta": 106.68}, "sites": [["Ag", "4e", 0.0883, 0.1836, 0.285], ["C", "4e", 0.1314, 0.226, 0.5461], ["C", "4e", 0.2878, 0.1977, 0.5839], ["C", "4e", 0.3547, 0.1197, 0.6903], ["C", "4e", 0.3759, 0.248, 0.0167], ["C", "4e", 0.4081, 0.6567, 0.8378], ["C", "4e", 0.4744, 0.7303, 0.9454], ["C", "4e", 0.4959, 0.6009, 0.7705], ["N", "4e", 0.0464, 0.2365, 0.1119], ["N", "4e", 0.0479, 0.2246, 0.4405], ["N", "4e", 0.09, 0.7143, 0.4551], ["N", "4e", 0.0892, 0.737, 0.5571], ["N", "4e", 0.2575, 0.6372, 0.7987], ["H", "4e", 0.2055, 0.7153, 0.8466], ["H", "4e", 0.2158, 0.6678, 0.7158], ["H", "4e", 0.2876, 0.0701, 0.7422], ["H", "4e", 0.3268, 0.1838, 0.9346], ["H", "4e", 0.4071, 0.7279, 0.4983], ["H", "4e", 0.4454, 0.5417, 0.6877]], "relaxed_in": "r²SCAN+rVV10", "starting_structure": "a measured one from the Crystallography Open Database"}, "ground_state": {"method": "r²SCAN+rVV10", "program": "dft", "energy_above_hull_meV_per_atom": 246, "band_gap_eV": 3.07, "magnetic_order": "none"}, "notes_on_the_results": {"notes": ["With 2% less and more volume (steps of 0.02 in ln V), and the shape and atoms relaxed, the pressure changes by +0.41 and −0.35 GPa, which is a bulk modulus of 19.2 GPa. Each 1% of volume changes a by 0.16%, b by 0.75% and c by 0.07%, and the angles too.", "The r²SCAN+rVV10 gap changes by −48 meV when squeezed and by +39 meV when stretched. Those make no single slope. The squeezed side alone gives a dE/d ln V of 2.40 eV and the stretched side 1.95, and neither counts as a result.", "The least direct gap changes by −58 meV when squeezed and by +40 meV when stretched. Those make no single slope. The squeezed side alone gives a dE/d ln V of 2.89 eV and the stretched side 1.98, and neither counts as a result.", "The remaining notes are on the crystal's structure and ground state.", "Its volume ends 7% smaller than in the measured structure from which it began. The calculation leaves out thermal and zero-point expansion."]}, "run_times": {"this_property": ["r²SCAN+rVV10 relaxation in a fixed cell, 7 runs (76 atoms, 48 k-points): from 23 s (1 step) to 89 s (8 steps) on 16 vCPUs, summing to 7.0 min.", "r²SCAN+rVV10 single point with band energies, 3 runs (76 atoms, bands at 38 k-points): from 19 s (12 k-points) to 22 s (18 k-points) on 16 vCPUs, summing to 61 s.", "Together these used 2.1 vCPU-hours."]}}